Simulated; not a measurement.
{"formula": "Pd4AuB", "space_group": "C2/c", "property": "relaxed structure and formation energy", "method": {"name": "r²SCAN", "program": "dft", "known_error": "On alloys and other crystals with few anions or none in our tests, it missed measured formation enthalpies by 0.05 eV per atom and volumes by 1.5% on average. Its competing phases and elements may have used any of our builds. Put on one zero, their energies agreed within 0.13 meV per atom in nine of ten, but about one magnetic run in fifty ended in another state."}, "notes": ["A learned potential took the relaxation's first steps, and DFT finished it. No distortion of lower symmetry was looked for, except any that an order of spins or orbitals brings, so the crystal may be unstable against one.", "The values with spin–orbit coupling rest on a further run, with no atom moved. All the others leave it out.", "The hull is built from a list of measured and predicted phases of these elements, in the same method. Most of those were relaxed by a learned potential and then loosely by DFT, which in a few left the potential's cell as it was.", "In our tests the cohesive energies of 22 transition metals missed by 0.4 eV per atom on average, and a compound carries its elements' errors in proportion.", "The states at the Fermi level are averaged over about 0.1 eV.", "A label such as Pd1 counts that element's sites, in the structure's order.", "The formation energy is relative to fcc Pd (ferromagnetic in r²SCAN, unlike the real metal; the moments lower that metal by about 10 meV per Pd atom), fcc Au and α-rhombohedral B.", "Our list of phases has no other structure of this formula, so none was compared."], "structure": {"cell": {"a": 12.815, "b": 4.956, "c": 5.652, "beta": 107.41}, "sites": [["Pd", "8f", 0.0968, 0.0904, 0.9472], ["Pd", "8f", 0.1955, 0.403, 0.6394], ["Au", "4e", 0, 0.4024, 0.25], ["B", "4c", 0.25, 0.25, 0]], "relaxed_in": "r²SCAN", "before_relaxation": {"source": "a calculated one from the Alexandria database", "space_group": "C2/c", "cell": {"a": 12.956, "b": 5.004, "c": 5.695, "beta": 107.35}, "sites": [["Pd", "8f", 0.0971, 0.0893, 0.9473], ["Pd", "8f", 0.1957, 0.4038, 0.6397], ["Au", "4e", 0, 0.4035, 0.25], ["B", "4c", 0.25, 0.25, 0]]}}, "values": {"formation_energy_eV_per_atom": -0.233, "energy_above_hull_meV_per_atom": 0, "cohesive_energy_eV_per_atom": 4.57, "band_gap_eV": 0.0, "states_at_fermi_level_per_eV_per_atom": 0.3, "unenhanced_sommerfeld_coefficient_mJ_per_K2_per_mol_of_atoms": 0.71, "density_g_per_cm3": 12.28, "volume_Å3_per_atom": 14.27, "magnetic_order": "none", "formation_energy_with_spin_orbit_eV_per_atom": -0.231, "band_gap_with_spin_orbit_eV": 0.0, "states_at_fermi_level_with_spin_orbit_per_eV_per_atom": 0.31, "dimensions_of_bonding": 3, "is_polar": false, "nearest_neighbours_Å": {"Pd–B": 2.05, "Pd–Au": 2.8}, "neighbours": {"Pd1": "1 B at 2.05 Å, 9 Pd at 2.80 to 2.99 Å and 3 Au (1 at 2.81, 1 at 2.85 and 1 at 2.88 Å)", "Pd2": "2 B at 2.09 and 2.10 Å (128° apart), 2 Au at 2.80 and 2.92 Å and 10 Pd at 2.82 to 2.99 Å", "Au": "10 Pd at 2.80 to 2.92 Å and 2 Au at 2.99 Å [anticuboctahedron]", "B": "6 Pd (2 at 2.05, 2 at 2.09 and 2 at 2.10 Å) [BPd₆ octahedron]"}, "lowest_mixture_of_other_formulas": [{"formula": "Pd6Au2B", "space_group": "C2/m", "share_of_atoms": 0.75, "formation_energy_eV_per_atom": -0.213, "structure_is_from": "our own calculations"}, {"formula": "Pd2B", "space_group": "Pnnm", "share_of_atoms": 0.25, "formation_energy_eV_per_atom": -0.277, "structure_is_from": "the Materials Project"}], "energy_above_that_mixture_meV_per_atom": -4}, "notes_on_the_results": {"notes": ["The relaxed crystal is itself among the listed phases, one from Alexandria.", "No lower state came from starting with parallel spins.", "Its electrons could fill whole bands, but these overlap the next by at least 1.27 eV."]}, "run_times": {"relaxation_and_ground_state": ["The learned potential PET-MAD, first guess at the structure, which DFT may not use (12 atoms): 14 s on 4 vCPUs (AMD EPYC).", "r²SCAN single point, 2 runs (12 atoms): 15 s (200 k-points, light settings) and 17 s (60 k-points, spin-polarised) on 4 vCPUs (AMD EPYC).", "r²SCAN single point, 3 runs (12 atoms): from 9 s (200 k-points, spin-polarised, light settings) to 12 s (540 k-points) on 16 vCPUs (AMD EPYC), summing to 32 s.", "r²SCAN relaxation, 2 runs (12 atoms): 16 s (243 k-points, 6 steps) and 22 s (540 k-points, 5 steps) on 16 vCPUs (AMD EPYC).", "r²SCAN single point with band energies (12 atoms, 288 k-points, bands at 372 k-points): 15 s on 16 vCPUs (AMD EPYC).", "r²SCAN single point with density of states (12 atoms, 135 k-points, 1,080-point k-mesh for the density of states): 14 s on 16 vCPUs (AMD EPYC).", "r²SCAN+SOC single point with density of states (12 atoms, 135 k-points, 1,080-point k-mesh for the density of states): 39 s on 16 vCPUs (AMD EPYC).", "Together these used 40 vCPU-minutes."]}}